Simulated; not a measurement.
{"formula": "Mg2HgCdSe4", "space_group": "I-42m", "property": "point defect", "of": {"defect": "Hg vacancy"}, "method": {"name": "HSE06 supercell at one k-point, with the atoms held where r²SCAN+rVV10 left them after a search in PBEsol, and corrected for its size", "program": "VASP 6.6.1, with our DFT code for the band gap and the permittivities, and pydefect 0.10.1 for the correction", "known_error": "This sort of defect wasn't checked systematically, but donors' levels deeper than 0.1 eV were 0.3 eV from measured ones on average, and anion vacancies' 0.5 eV; it binds localised holes less deeply than our study in r²SCAN, by up to 2 eV in the widest gaps."}, "notes": ["Charges from +4 to −2 were calculated, in a supercell of 48 atoms whose images lie 11.3 Å apart. There, at one mean-value k-point, away from Γ, VASP relaxed 36 defect structures with PBEsol, and then, with r²SCAN+rVV10, the best at each charge that the defect held. A relaxation stops, often at its first step in the second functional, once it is predicted to gain under 4 meV more in the first or 8 meV in the second, and that gain is counted. One that runs out of steps may have up to 50 meV left. The size correction (after Kumagai and Oba) uses a static permittivity of 9.5 to 10.3 by axis.", "The remaining notes are on the crystal's structure and ground state.", "The gap in r²SCAN+rVV10 is typically 20 to 30% too narrow, by our tests.", "With spin–orbit coupling a gap in r²SCAN+rVV10 is usually too narrow, so it needn't be nearer the real one than the gap without."], "caution": "Some of these results are doubtful; see the notes after them.", "structure": {"cell": {"a": 6.047, "c": 11.946}, "sites": [["Mg", "4d", 0, 0.5, 0.25], ["Hg", "2a", 0, 0, 0], ["Cd", "2b", 0, 0, 0.5], ["Se", "8i", 0.2481, 0.2481, 0.3686]], "relaxed_in": "r²SCAN+rVV10", "starting_structure": "a calculated one from the Alexandria database"}, "values": {"host_band_gap_eV": 1.98, "stable_charges": [2, 0, -2], "further_charges_may_be_stable": true, "transition_levels": [{"charges": "+2/0", "above_valence_band_eV": 0.69, "below_conduction_band_eV": 1.29}, {"charges": "0/-2", "above_valence_band_eV": 0.93, "below_conduction_band_eV": 1.05}]}, "ground_state": {"method": "r²SCAN+rVV10", "program": "our DFT code", "energy_above_hull_meV_per_atom": 26, "magnetic_order": "none"}, "notes_on_the_results": {"notes": ["VASP then ran HSE06 on five of the defect's structures and on the perfect cell, with the atoms held. Those are the states that were stable in r²SCAN or might become so, and the hybrid hasn't tested any other charge. The valence-band top is the perfect cell's highest level, moved by r²SCAN's step from its k-point to the true top, and the gap of 2.0 eV is HSE06's by our DFT code. These values leave out spin–orbit coupling, which narrows the ground state's gap by 0.11 eV.", "As the Fermi level rises through the gap, the defect's charge goes from +2 to 0, then −2. (+2/0) lies 0.69 eV above the valence-band top and 1.29 eV below the conduction-band bottom. It takes more than one electron at once, and there the charge +1 lies at most 0.69 eV higher (which is what a free hole adds to the charge of 0), so the size of any negative U isn't known. (0/−2) lies 0.93 eV above the valence-band top and 1.05 eV below the conduction-band bottom. It takes more than one electron at once, but there the charge −1 lies 0.06 eV higher, so near that a negative U isn't shown.", "Counting from the valence-band top, the study from r²SCAN+rVV10's energies, in the same gap, has (+2/−1) unsettled at 0.50 eV; (−1/−2) at 1.21 eV. That study's energy at a charge of −1 isn't plain r²SCAN's, whose self-interaction tends to spread a carrier. The trapped hole's energy is taken from its orbital, as calculated in the same structure without that carrier.", "At a charge of −2, its 4 nearest Se (at first 2.67 Å away) move about 0.25 Å inwards. At a charge of 0, its 4 nearest Se (at first 2.67 Å away) move by 0.2 to 0.7 Å inwards, and two Se have formed a bond of 2.43 Å. At a charge of +2, one Se atom nearby moves 3.4 Å, into the empty site, and then has 3 Se at 2.54 to 2.60 Å.", "With self-interaction taken out, the study in r²SCAN traps a hole 1.21 eV from the valence-band top, at a charge of −1. Methods can differ by half an eV or more on such a carrier, even on one structure.", "At a charge of 0 at least one starting structure didn't settle, or rearranged the whole cell, and is left out. At a charge of 0 or above, the vacancy's holes can bond the anions around it in many ways. So further starting structures brought those anions together, or moved one towards the empty site. The most promising new structures, if any, were also relaxed in r²SCAN+rVV10, and count where it finds them clearly lower. A still lower one isn't ruled out.", "At a charge of +2 it has in effect become Se on Hg's site beside a vacancy of Se. No barrier to that change was calculated, so a plain vacancy may persist, with other levels. Only the nearest neighbours are listed, so longer bonds may be left out."]}, "run_times": {"this_property": ["Our DFT code, r²SCAN single point, 2 runs (8 atoms): 9 s (75 k-points) and 14 s (200 k-points) on 4 vCPUs (AMD EPYC).", "Our DFT code, r²SCAN single point with band energies, 2 runs (8 atoms, 75 k-points): 8 s (bands at 3 k-points) and 26 s (bands at 49 k-points) on 4 vCPUs (AMD EPYC).", "Our DFT code, HSE06 single point with band energies (8 atoms, 75 k-points, bands at 1 k-point): 48 s on 16 vCPUs (AMD EPYC).", "Our DFT code, r²SCAN single point with band energies (8 atoms, 5×5×5 k-mesh, bands at 4 k-points): 7 s on 4 vCPUs (Intel Xeon 6975P-C).", "Our DFT code, r²SCAN DFPT Γ-point phonons, permittivity and Born charges with their ground state (8 atoms, 75 k-points, 7×7×7 k-mesh for the density and further k-points of its own for the field's response): 2.9 min on 4 vCPUs (Intel Xeon Platinum 8488C).", "pydefect, finite-size charge corrections, 46 runs: 2 to 5 s each on 4 vCPUs, summing to 1.9 min.", "Its runs, timed or not, include those on the perfect crystal, and the semilocal search for the defect's structures."]}}